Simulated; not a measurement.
{"step": "HCN* → CH* + N*", "covered_by": "Cl*, 6 in the cell, or 3.9 a nm²", "face": "NbSi₂(10-12)", "about": "Part of a network of reactions for the thermal atomic layer deposition of NbSi2 on itself. The slab was cut from the crystal at rev-vdW-DF2's lattice (a = 4.810, c = 6.607 Å), and is 7.6 Å thick, with its lowest 52% of atoms held and Si outermost. In rev-vdW-DF2 it had the lowest surface energy, by only 1 to 3%, of 24 endings of 6 low-index faces that aren't polar, each in its smallest cell, at chemical potentials midway between those of the film's equilibria with its two neighbouring solids. In rev-vdW-DF2's tests of this slab with Cl, CO and an adatom, a finer k-mesh than the energies' moved an energy of adsorption by up to 0.006 eV (0.5%), a wider cell (where the site was the same) by 0.01 eV (1.0%), and more held layers by 0.03 eV (2.5%), where the percentages are of those energies' mean size.", "method": "Plane-wave PAW DFT in our DFT code. rev-vdW-DF2 made the structures and vibrations, from starts that learned potentials proposed, and r²SCAN+rVV10, optB88-vdW and RPBE are single points on those structures. optB88-vdW is close kin to rev-vdW-DF2, so their agreement shows little. RPBE has no dispersion, so it binds large fragments too weakly, to the slab and to each other. A star marks what is adsorbed. Energies are electronic, with no zero-point energy unless they say so. PET-MAD ran with D3 dispersion. The slab is Nb27Si60, with its lowest 45 atoms held, in a cell of 1.53 nm² by 22.5 Å, with a dipole correction. Its k-mesh is 2×2 shifted for structures and 3×3 shifted for energies, which are extrapolated from a Gaussian smearing of 0.2 eV. Each energy had a search for lower electronic states. rev-vdW-DF2's also tested for a magnet, and the other methods have spin only where it found one. In a bond or a structure the slab's atoms are marked (s) and the layer's (l), and z is from the slab's highest atom under the layer alone. Atoms count as bonded within 1.22 times the sum of their covalent radii plus 0.1 Å, and hollows of different stacking aren't told apart. Wavenumbers are with the slab held still, so by the reduced mass the stretch of a bond to one of its atoms is too low, by up to about half where that atom is much the lighter. The layer is held still too, so the stretch of a heavy atom's bond to one of its light atoms can be several times too low. The layer's copies are spectators, and whatever the equation names is added to them. Every structure has that same count, which stay whole on the slab but are arranged anew, and its energy is taken against the layer alone, as its own search arranged it, which needn't be the lowest way. What is added can squeeze the spectators into the rest of a small cell, which can cost more than on a wide face at this coverage. Only a metal atom that is added, bare or in a complex, may bond to spectators, and not if one of its ligands is their like. Any other bond to one counts as another species, and so as another step. Whether such a layer would form, or last at a process's temperature, isn't tested here. Each reactant and product is at its lowest found, in a cell of its own with the whole layer.", "the_layer_alone_in_rev-vdW-DF2": {"copies_by_their_bonds": {"Cl to 1 Nb and 1 Si": 6}}, "search": "The learned potential PET-MAD began 18 scans and 40 guesses with the bonds half made, tried tops in 80 further arrangements of the spectators, and refined the lowest. A further search put DFT's top on the clean face among the spectators. Another search began from a low pose of HCN* that DFT had relaxed, and DFT also tried pulling that apart. DFT tried only the lowest few paths, and a lower one may exist. Moves between sites, of the spectators too, are taken to be faster than the step.", "known_errors": ["Against 15 barriers of small molecules on Ru, Rh, Ir and NiAl, derived from measurements (three are those of functionals that match molecular beams, one of them RPBE), the mean absolute error was 0.41 eV (46% of the mean size) in rev-vdW-DF2, 0.50 (55%) in r²SCAN+rVV10, 0.35 (39%) in optB88-vdW and 0.16 (18%) in RPBE. On average rev-vdW-DF2 put the 7 from the gas 0.56 eV (77%) too low, the 5 splittings on the surface 0.29 eV (31%) too low and the 3 recombinations 0.28 eV (22%) too high. In rev-vdW-DF2, 29 differences between them of over 0.2 eV (0.87 on average) were 58% off, and 86% had the right sign. So rev-vdW-DF2 missed our pass mark (0.2 eV and 25%, with differences under 50% off and 85% right in sign). RPBE met it. Trends between faces are barely tested. No measured case had a halogen, a precursor or a large ligand, or was on Mo or a silicide.", "That check is of clean faces. Among spectators only two values were checked, water's binding among O on Ru and CO's barrier to burning among O on Rh (with 0.44 of a layer, against the measured 0.5), and the mean absolute error was 0.18 eV (20% of the mean size) in rev-vdW-DF2, 0.33 (37%) in r²SCAN+rVV10, 0.18 (21%) in optB88-vdW and 0.27 (30%) in RPBE. These are too few for a pass.", "A lower arrangement may exist. A fragment that is no step's reactant has seldom had such a start.", "Of 161 random states and tops on covered faces, a search twice as long from another seed found one lower by over 0.1 eV for 29 (18%), by 1.12 eV at most, and only a higher one for 25. It found one for 1 of the 2 that had none.", "In 14 random cases with no spin in the narrower cells, VASP's r²SCAN+rVV10 gave the saddles' heights over their two ends within 0.008 eV of this program's on average (1.0% of their mean size), and 0.04 eV at worst."], "outcome": "The top is a saddle that was converged on DFT's forces, with a negative curvature along its mode. DFT relaxations from its two sides gave the structures before and after it. Those could stop at 0.05 eV/Å, so either may be a shelf and no true minimum.", "top_above_the_reactants_eV": {"covered": {"rev-vdW-DF2": 1.18, "r²SCAN+rVV10": 1.24, "optB88-vdW": 1.18, "RPBE": 1.12, "range": "0.12 eV, 10% of their mean size (0.06 eV without RPBE)"}, "clean": {"rev-vdW-DF2": 0.93, "r²SCAN+rVV10": 1.04, "optB88-vdW": 0.93, "RPBE": 0.95}}, "top_above_the_free_molecule_eV": {"covered": {"rev-vdW-DF2": -0.95, "r²SCAN+rVV10": -1.0, "optB88-vdW": -0.94, "RPBE": -0.37, "range": "0.63 eV, 77% of their mean size (0.06 eV without RPBE)", "signs": "agree"}, "clean": {"rev-vdW-DF2": -1.25, "r²SCAN+rVV10": -1.26, "optB88-vdW": -1.19, "RPBE": -0.42}}, "top_above_the_products_eV": {"covered": {"rev-vdW-DF2": 2.2, "r²SCAN+rVV10": 2.51, "optB88-vdW": 2.24, "RPBE": 1.98, "range": "0.53 eV, 24% of their mean size (0.31 eV without RPBE)"}, "clean": {"rev-vdW-DF2": 1.63, "r²SCAN+rVV10": 1.8, "optB88-vdW": 1.72, "RPBE": 1.6}}, "reaction_energy_eV": {"covered": {"rev-vdW-DF2": -1.02, "r²SCAN+rVV10": -1.28, "optB88-vdW": -1.05, "RPBE": -0.86, "range": "0.42 eV, 40% of their mean size (0.26 eV without RPBE)", "signs": "agree"}, "clean": {"rev-vdW-DF2": -0.7, "r²SCAN+rVV10": -0.76, "optB88-vdW": -0.79, "RPBE": -0.65}}, "rise_of_the_top_from_the_clean_face_eV": {"rev-vdW-DF2": 0.3, "r²SCAN+rVV10": 0.26, "optB88-vdW": 0.25, "RPBE": 0.04, "range": "0.26 eV, 122% of their mean size (0.05 eV without RPBE)", "signs": "agree"}, "rates": {"about": "By transition-state theory, at kT/h over the highest in free energy of the top and the two sides, with no tunnelling, diffusion or count of equivalent paths. Where two fragments meet, a constant is per site, and is to be multiplied by both coverages. The adsorbate's atoms vibrate harmonically on a rigid slab, with imaginary modes and those under 50 cm⁻¹ raised to that, which understates the entropy of what is loosely bound. They leave out the layer's own vibrations and the entropy of its arrangements.", "°C": [200, 300, 400], "forward": {"rev-vdW-DF2_zero_point_change_to_the_top_eV": -0.09, "rev-vdW-DF2_prefactor_over_the_top_at_300_°C_per_s": "1.2e+13", "log10_rate_constant_per_s": {"rev-vdW-DF2": [1.3, 3.4, 4.9], "r²SCAN+rVV10": [0.7, 3.0, 4.5], "optB88-vdW": [1.3, 3.4, 4.9], "RPBE": [2.0, 4.0, 5.4], "range": [1.3, 1.0, 0.9], "range_without_RPBE": [0.6, 0.4, 0.4]}}, "backward": {"rev-vdW-DF2_zero_point_change_to_the_top_eV": -0.04, "rev-vdW-DF2_prefactor_over_the_top_at_300_°C_per_s": "9.3e+12", "log10_rate_constant_per_s": {"rev-vdW-DF2": [-10.1, -6.0, -3.2], "r²SCAN+rVV10": [-13.4, -8.8, -5.5], "optB88-vdW": [-10.5, -6.3, -3.4], "RPBE": [-7.7, -4.1, -1.5], "range": [5.7, 4.7, 4.0], "range_without_RPBE": [3.3, 2.8, 2.3]}}, "from_the_gas": {"about": "Of an ideal gas that is trapped at every collision, and then either leaves or takes this step, on 15 sites a nm². It assumes a free way to where the path begins, which may be a ready hole in the layer, so the real chance may be orders of magnitude lower.", "collisions_per_site_and_s_at_10_Pa": [16000.0, 14000.0, 13000.0], "log10_chance_per_collision_if_the_way_in_is_free": {"rev-vdW-DF2": [0.0, 0.0, 0.0], "r²SCAN+rVV10": [0.0, 0.0, 0.0], "optB88-vdW": [0.0, 0.0, 0.0], "RPBE": [-0.5, -1.0, -1.4], "range": [0.5, 1.0, 1.4], "range_without_RPBE": [0.0, 0.0, 0.0]}}}, "in_rev-vdW-DF2": {"apart": {"HCN*": "C to 1 Nb and 1 Si; N to 1 Nb and 2 Si", "CH*": "C to 1 Nb and 2 Si", "N*": "N to 1 Nb and 2 Si"}, "along_the_path": {"before": {"eV_against_the_top_on_the_structures_mesh": -0.41, "parting_C1–N3_Å": 1.4, "bonded": "C to 1 Nb and 1 Si; N to 2 Nb and 1 Si"}, "top": {"eV_against_the_top_on_the_structures_mesh": 0.0, "parting_C1–N3_Å": 1.79, "bonded": "C to 1 Nb and 2 Si; N to 2 Nb and 1 Si"}, "after": {"eV_against_the_top_on_the_structures_mesh": -1.69, "parting_C1–N3_Å": 3.01, "bonded": "C to 1 Nb and 2 Si; N to 2 Nb and 1 Si"}}, "at_the_top": {"bonds_to_the_slab_Å": {"C1–Si(s)": [1.92, 2.11], "C1–Nb(s)": [2.25], "N3–Si(s)": [1.79], "N3–Nb(s)": [2.16, 2.17]}, "own_bonds_Å": {"C1–H2": 1.1, "C1–N3": 1.79}, "bader_charge_e": -2.48, "bader_charges_e": {"C1": -1.14, "H2": 0.12, "N3": -1.46}, "work_function_eV": {"the_layer_alone": 4.69, "with_it": 4.81}, "wavenumbers_cm-1": "503i 338 423 488 544 566 726 921 3042", "to_the_nearest_spectators_Å": ["N3–Cl(l) 3.32", "N3–Cl(l) 4.57", "N3–Cl(l) 5.46"], "structure_Å": "C1 0.00 0.00 0.38; H2 0.01 -0.01 1.48; N3 0.82 -1.57 0.11; Nb(s) -0.41 -1.02 -1.58; Si(s) 0.64 1.57 -0.52; Si(s) -2.08 0.12 0.09; Nb(s) 2.57 -2.07 -1.06; Si(s) 0.25 -3.21 -0.33; Cl(l) -0.62 -4.30 1.32; Cl(l) 2.76 -5.42 1.61; Cl(l) 6.06 -1.88 1.60"}}, "doubts": ["The barrier to getting through the layer from the gas has no estimate here, and may be what limits this step."], "notes_on_the_results": {"doubts": ["N* on the clean face moves an atom of the slab by 0.78 Å, so it doesn't simply lie on the face as that was cut."]}, "run_times": ["a search for a fragment's layers with the learned potential PET-MAD (107 atoms): 3,596 s on 16 vCPUs (AMD EPYC).", "anneals by molecular dynamics, and relaxations with a learned potential, and not DFT (93 atoms): 113 s on one shared H100.", "relaxations with a learned potential, and not DFT (93 atoms): 2 s on one shared H100.", "rev-vdW-DF2 relaxation of a slab in our DFT code, 5 runs (93 atoms): 58 to 112 s each on 16 vCPUs (AMD EPYC).", "rev-vdW-DF2 single point on a slab in our DFT code, with a search for lower electronic states, 3 runs (93 to 96 atoms): 20 to 257 s each on 16 vCPUs (AMD EPYC).", "a search for a fragment's poses with the learned potential PET-MAD (90 atoms): 208 s on 16 vCPUs (Intel Xeon).", "a search for a step's saddles with the learned potential PET-MAD, 4 runs (90 to 96 atoms): 401 to 851 s each on 16 vCPUs (AMD EPYC, Intel Xeon).", "a search for a fragment's poses among spectators with the learned potential PET-MAD (96 atoms): 278 s on 16 vCPUs (AMD EPYC).", "rev-vdW-DF2 search for a saddle and its ends in our DFT code, with the learned potential PET-MAD choosing the steps, 5 runs (96 atoms): 429 to 4,203 s each on 16 vCPUs (AMD EPYC, Intel Xeon).", "r²SCAN+rVV10 single point on a slab in our DFT code, with a search for lower electronic states, 2 runs (93 to 96 atoms): 144 to 406 s each on 16 vCPUs (AMD EPYC, Intel Xeon).", "optB88-vdW single point on a slab in our DFT code, with a search for lower electronic states, 2 runs (93 to 96 atoms): 39 to 76 s each on 16 vCPUs (AMD EPYC).", "RPBE single point on a slab in our DFT code, with a search for lower electronic states, 2 runs (93 to 96 atoms): 41 to 43 s each on 16 vCPUs (AMD EPYC).", "rev-vdW-DF2 force constants of an adsorbate by finite differences in our DFT code (96 atoms): 288 s on 16 vCPUs (Intel Xeon)."]}